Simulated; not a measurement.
{"material": "Pm-3m RuAl(110) on P6₃/mmc MnSb(10-10)", "family": "joints between two conductors", "design": {"substrate": "MnSb", "film": "RuAl", "fit": 1}, "method": "One abrupt interface between two stoichiometric slabs in vacuum, at 0 K, with the film strained to the substrate. Indices are on the axes of each space group's standard setting. Each crystal was relaxed beforehand in r²SCAN+rVV10 in VASP. The learned potential PET-MAD ranked its faces and endings, and with D3 chose the arrangement, and but for magnetic metals and some other magnets set the film's thinning and inner displacements and each slab's far face, which DFT holds as they are. r²SCAN+rVV10 in our DFT code (PAW, 480 eV, dipole correction) relaxed up to 6 Å on each side of the interface, and the same atoms of each slab alone, for up to three pairs of endings. The values are those of the pair with the highest work of separation less the cost of its two cuts, which is the potential's less what the bare slabs gain in DFT.", "check_against_measurements": {"summary": "The works were compared with published values for 30 pairs. The 6 pairs of solid elements, whose values rest on estimated surface energies, were 0.27 J/m² off (root mean square), but the 24 of a metal on a carbide, nitride or boride, mostly measured as liquid drops and then raised by 28% (the median by which the solid metals' calculated surface energies exceed their liquids' measured surface tensions), were 1.3 J/m² too high on average, and their differences hardly beat predicting none (1.15 against 1.26 J/m²). The work functions of 41 faces, nearly all of elements, were 0.31 eV off, and 0.11 eV too low on average. Works between other compounds, and the distance, are unchecked. About a fifth of the library was added after this comparison: most of its magnets, ordered alloys and semimetals, every crystal of over 24 atoms, and those with Pr, Nd or a noble gas.", "properties": {"work of separation": {"bar": "missed, with an error in a change of 1.18 J/m², against a bar of 0.45 and 1.44 for predicting no change", "least_change_taken_as_resolved": "1.45 J/m²"}, "contact potential": {"bar": "missed, with an error in a change of 0.41 eV, against a bar of 0.30 and 0.82 for predicting no change", "least_change_taken_as_resolved": "0.45 eV"}}}, "warnings": ["r²SCAN often makes a magnetic metal's moments too large, as it may MnSb's.", "Nothing tests how far the two crystals would react in time, or whether this interface could be grown. Other faces, endings or oxygen contents can give very different values."], "substrate": {"formula": "MnSb", "space_group": "P6_3/mmc", "lattice_lengths_A": [4.125, 4.125, 5.763], "face": "(10-10)", "cells_in_the_ending": 1, "outer_planes_before_relaxing": "Sb, Mn₂ at 1.2 Å, Sb at 2.4 Å", "on_the_relaxed_bare_face": "each element's outermost atom lies at a depth of 0.0 Å for Sb and 1.2 Å for Mn", "bare_work_function_eV": 4.65}, "film": {"formula": "RuAl", "space_group": "Pm-3m", "lattice_lengths_A": [2.979, 2.979, 2.979], "face": "(110)", "cells_in_the_ending": 1, "outer_planes_before_relaxing": "RuAl, RuAl at 2.1 Å", "on_the_relaxed_bare_face": "each element's outermost atom lies at a depth of 0.0 Å for Ru and 0.0 Å for Al", "note": "The lattice lengths are the unstrained crystal's, and the bare levels the strained film's.", "bare_work_function_eV": 4.85}, "fit": "2 cells of RuAl(110) on 1 of MnSb(10-10), with [1-10] along [1-210], in 23.8 Å² and 40 atoms; the film is strained by −2.1% and −3.3% in the plane and +2.1% along its normal", "values": {"work_of_separation_J_per_m2": 2.35, "shortest_distance_across_A": 2.57, "contact_potential_eV": 0.2}, "standard_errors": {}, "definitions": {"work_of_separation_J_per_m2": "The energy to part the interface into two relaxed slabs, with the film still strained.", "shortest_distance_across_A": "The shortest distance between an atom of the substrate and one of the film.", "contact_potential_eV": "The film's work function less the substrate's, on the bare faces that join."}, "search": ["the learned potential PET-MAD, with D3's dispersion, relaxed 32 placings, and has a work of separation of 2.69 J/m² for this one", "MnSb ends, before relaxing and in one cell of its face, in Sb, Mn₂ at 1.2 Å, Sb at 2.4 Å", "RuAl ends, before relaxing and in one cell of its face, in RuAl, RuAl at 2.1 Å", "the potential has no spin, and was given V in place of Mn", "in the search, magnetic MnSb kept its bulk's structure throughout"], "other_endings": [], "bonding": "shortest distance across 2.57 Å (Ru–Sb, the film's atom first); contacts within 1.17 times their covalent radii and 0.7 Å of both atoms' shortest: Ru–Sb 8.4 per nm² at 2.57 Å, Al–Mn 8.4 per nm² at 2.85 Å, Ru–Mn 16.8 per nm² at 3.21 Å", "magnetism": ["bulk MnSb is ferromagnetic, with 3.8 µB on Mn and 3.7 µB for each formula unit, which came lowest from 6 collinear starts in VASP's r²SCAN before it was relaxed, by 80 meV for each magnetic atom; longer and non-collinear orders weren't tried, and the real crystal's may differ", "in our DFT code's spheres, which differ from VASP's, its magnetic atoms nearest the interface have 3.6 µB on Mn, against 4.0 µB on Mn at the bare face; inside the slab they have 3.8 µB on Mn", "with spins started as in the bulk, the joined cell has 28.0 µB, and its parts 29.7"], "moments_of_the_structures_atoms_bohr_magnetons": [-0.23, 4.0, 4.0, -0.17, -0.18, 3.8, 3.8, -0.17, -0.16, 3.82, 3.82, -0.18, -0.18, 3.57, 3.57, -0.09, -0.24, 0.01, -0.05, 0.0, 0.04, 0.0, -0.02, 0.0, -0.08, 0.0, -0.15, -0.03, -0.24, 0.01, -0.05, 0.0, 0.04, 0.0, -0.02, 0.0, -0.08, 0.01, -0.15, -0.01], "structure": {"cell_A": [[4.125, 0.0, 0.0], [0.0, 5.763, 0.0], [0.0, 0.0, 40.32]], "symbols": "Sb Mn Mn Sb Sb Mn Mn Sb Sb Mn Mn Sb Sb Mn Mn Sb Ru Al Ru Al Ru Al Ru Al Ru Al Ru Al Ru Al Ru Al Ru Al Ru Al Ru Al Ru Al", "substrate_atoms": 16, "positions_from_the_learned_potential_A": [[0.0, 1.44, 7.26], [2.06, 0.0, 8.45], [2.06, 2.88, 8.45], [4.12, 4.32, 9.65], [2.06, 1.44, 10.84], [4.12, 0.0, 12.03], [4.12, 2.88, 12.03], [2.06, 4.32, 13.22], [0.0, 1.44, 14.41], [2.06, 0.0, 15.6], [2.06, 2.88, 15.6], [4.12, 4.32, 16.79], [2.06, 1.44, 17.98], [0.0, 0.0, 19.17], [0.0, 2.88, 19.17], [2.06, 4.32, 20.36], [4.11, 0.0, 33.06], [2.05, 1.44, 33.04], [2.05, 0.0, 30.91], [4.11, 1.44, 30.93], [4.11, 0.0, 28.79], [2.05, 1.44, 28.78], [2.05, 5.76, 26.65], [4.11, 1.44, 26.66], [4.11, 0.01, 24.51], [2.05, 1.44, 24.57], [2.05, 0.06, 22.36], [4.11, 1.44, 22.26], [4.11, 2.88, 33.06], [2.05, 4.32, 33.04], [2.05, 2.88, 30.91], [4.11, 4.32, 30.93], [4.11, 2.88, 28.79], [2.05, 4.32, 28.78], [2.05, 2.89, 26.65], [4.11, 4.32, 26.64], [4.11, 2.87, 24.51], [2.05, 4.32, 24.49], [2.05, 2.82, 22.36], [4.11, 4.32, 22.47]], "relaxed_positions_A": [[0.0, 1.44, 7.26], [2.06, 0.0, 8.45], [2.06, 2.88, 8.45], [4.12, 4.32, 9.65], [2.06, 1.44, 10.84], [4.12, 0.0, 12.03], [4.12, 2.88, 12.03], [2.06, 4.32, 13.22], [0.0, 1.44, 14.41], [2.06, -0.01, 15.59], [2.06, 2.89, 15.59], [4.12, 4.32, 16.8], [2.06, 1.44, 17.96], [-0.0, 0.13, 19.34], [-0.0, 2.75, 19.34], [2.06, 4.32, 19.71], [4.12, 0.0, 32.56], [2.05, 1.44, 32.54], [2.05, -0.0, 30.42], [4.12, 1.44, 30.44], [4.12, 0.0, 28.3], [2.05, 1.44, 28.29], [2.05, 5.75, 26.14], [4.12, 1.44, 26.17], [4.12, 0.01, 24.02], [2.06, 1.44, 24.03], [2.05, 0.04, 21.8], [4.12, 1.44, 21.87], [4.12, 2.88, 32.56], [2.05, 4.32, 32.54], [2.05, 2.88, 30.42], [4.12, 4.32, 30.44], [4.12, 2.88, 28.3], [2.05, 4.32, 28.29], [2.05, 2.89, 26.14], [4.12, 4.32, 26.14], [4.12, 2.87, 24.02], [2.06, 4.32, 23.96], [2.05, 2.84, 21.8], [4.12, 4.32, 21.99]], "largest_force_eV_per_A": 0.036}, "run_times": ["structure search with the learned potential PET-MAD and D3 (40 atoms): 127 s on 16 vCPUs (AMD EPYC).", "r²SCAN+rVV10 relaxation of a slab in our DFT code, 3 runs (16 to 40 atoms): 22 to 522 s each on 16 vCPUs (AMD EPYC).", "r²SCAN+rVV10 single point of a slab in our DFT code, 3 runs (16 to 40 atoms): 14 to 176 s each on 16 vCPUs (AMD EPYC)."]}